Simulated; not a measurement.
{"series": "Core levels of the products of the adsorption of SF6 on the close-packed faces of bare metals", "what_changes": "the metal", "about": "These values are gathered from the members' own records, and the series may have further members that aren't given here. A pair of members is compared in the methods that have both. The methods disagree on it if two put it in opposite orders, each by more than any stated margin, and it's otherwise too close to tell if one is within that margin. Signs are counted likewise. A percentage is null where the mean size is within the margin. Agreement between methods doesn't show that they're right.", "quantities": [{"quantity": "F 1s binding energy from the Fermi level, in eV", "methods_and_checks": ["Plane-wave PAW DFT in VASP 6.6.1, as the difference of total energies with and without a core hole, corrected on a surface for the hole's periodic images. Each functional takes the same structure, which r²SCAN+rVV10 in our DFT code relaxed, mostly from a learned potential's proposal. Each element's binding energies are tied to one measured line, so the functionals' agreement on their size shows little, and it's their changes between members that test them. The runs have a frozen core, and on our test molecules r²SCAN's 2p shifts of Al, Si, P and S were on average 6 to 7% larger than all-electron PySCF's, by up to 0.6 eV, and some metals' were off by as large a share or more. A small shift whose initial- and final-state parts nearly cancel can be off by a larger one. A member with unlike atoms of an element gives the sort that its note names. Unless the quantity names an element, that atom can be of another element from one member to the next, as the one that binds comes first. Outside metals each face has its own zero, its vacuum level, so a change of binding energy between faces includes that of their potentials, and spectra wouldn't show it as it stands. Members can differ in their site and coverage, and their own records have the known errors."], "members": [{"member": "bare Al(111)", "note": "1s of F, bonded to Al of the surface; its sort is unchecked against measurements", "r²SCAN": 683.87, "RPBE": 683.84, "PBEsol": 683.98}, {"member": "bare Co(0001)", "note": "1s of F, bonded to 3 Co of the surface; its sort is unchecked against measurements", "r²SCAN": 683.84, "RPBE": 683.77, "PBEsol": 683.87}, {"member": "bare Cu(111)", "note": "1s of F, bonded to 2 Cu of the surface; its sort is unchecked against measurements", "r²SCAN": 683.2, "RPBE": 683.17, "PBEsol": 683.25}, {"member": "bare Mo(110)", "note": "1s of F, bonded to 3 Mo of the surface; its sort is unchecked against measurements", "r²SCAN": 684.66, "RPBE": 684.6, "PBEsol": 684.73}, {"member": "bare Ru(0001)", "note": "1s of F, bonded to 3 Ru of the surface; its sort is unchecked against measurements", "r²SCAN": 683.14, "RPBE": 683.15, "PBEsol": 683.28}, {"member": "bare Rh(111)", "note": "1s of F, bonded to 3 Rh of the surface; its sort is unchecked against measurements", "r²SCAN": 682.69, "RPBE": 682.72, "PBEsol": 682.84}, {"member": "bare Ta(110)", "note": "1s of F, bonded to 3 Ta of the surface; its sort is unchecked against measurements", "r²SCAN": 685.49, "RPBE": 685.44, "PBEsol": 685.56}, {"member": "bare W(110)", "note": "1s of F, bonded to 3 W of the surface; its sort is unchecked against measurements", "r²SCAN": 684.64, "RPBE": 684.62, "PBEsol": 684.73}, {"member": "bare Ir(111)", "note": "1s of F, bonded to Ir of the surface; its sort is unchecked against measurements", "r²SCAN": 681.96, "RPBE": 682.04, "PBEsol": 682.14}], "agreement": {"margin": 0.1, "all methods": {"on_each_member's_sign": {"agree": 9, "disagree": 0}, "on_each_pair's_order": {"agree": 33, "disagree": 0, "too_close_to_tell": 3}}, "RPBE against r²SCAN": {"on_each_member's_sign": {"agree": 9, "disagree": 0}, "on_each_pair's_order": {"agree": 33, "disagree": 0, "too_close_to_tell": 3}, "mean_difference": -0.0156, "mean_absolute_difference_as_percent_of_the_mean_size": 0.0, "mean_absolute_difference_in_changes_between_members_as_percent_of_their_mean_size": 4.2}, "PBEsol against r²SCAN": {"on_each_member's_sign": {"agree": 9, "disagree": 0}, "on_each_pair's_order": {"agree": 33, "disagree": 0, "too_close_to_tell": 3}, "mean_difference": 0.0989, "mean_absolute_difference_as_percent_of_the_mean_size": 0.0, "mean_absolute_difference_in_changes_between_members_as_percent_of_their_mean_size": 4.6}}}, {"quantity": "shift from free SF6's F bonded to S, in eV", "methods_and_checks": ["Plane-wave PAW DFT in VASP 6.6.1, as the difference of total energies with and without a core hole, corrected on a surface for the hole's periodic images. Each functional takes the same structure, which r²SCAN+rVV10 in our DFT code relaxed, mostly from a learned potential's proposal. Each element's binding energies are tied to one measured line, so the functionals' agreement on their size shows little, and it's their changes between members that test them. The runs have a frozen core, and on our test molecules r²SCAN's 2p shifts of Al, Si, P and S were on average 6 to 7% larger than all-electron PySCF's, by up to 0.6 eV, and some metals' were off by as large a share or more. A small shift whose initial- and final-state parts nearly cancel can be off by a larger one. A member with unlike atoms of an element gives the sort that its note names. Unless the quantity names an element, that atom can be of another element from one member to the next, as the one that binds comes first. Outside metals each face has its own zero, its vacuum level, so a change of binding energy between faces includes that of their potentials, and spectra wouldn't show it as it stands. Members can differ in their site and coverage, and their own records have the known errors."], "members": [{"member": "bare Al(111)", "note": "1s of F, bonded to Al of the surface; counted from free SF6's F bonded to S; its sort is unchecked against measurements", "r²SCAN": -6.94, "RPBE": -6.79, "PBEsol": -6.72}, {"member": "bare Co(0001)", "note": "1s of F, bonded to 3 Co of the surface; counted from free SF6's F bonded to S; its sort is unchecked against measurements", "r²SCAN": -6.02, "RPBE": -6.04, "PBEsol": -5.82}, {"member": "bare Cu(111)", "note": "1s of F, bonded to 2 Cu of the surface; counted from free SF6's F bonded to S; its sort is unchecked against measurements", "r²SCAN": -6.83, "RPBE": -6.81, "PBEsol": -6.62}, {"member": "bare Mo(110)", "note": "1s of F, bonded to 3 Mo of the surface; counted from free SF6's F bonded to S; its sort is unchecked against measurements", "r²SCAN": -5.58, "RPBE": -5.54, "PBEsol": -5.32}, {"member": "bare Ru(0001)", "note": "1s of F, bonded to 3 Ru of the surface; counted from free SF6's F bonded to S; its sort is unchecked against measurements", "r²SCAN": -6.69, "RPBE": -6.57, "PBEsol": -6.34}, {"member": "bare Rh(111)", "note": "1s of F, bonded to 3 Rh of the surface; counted from free SF6's F bonded to S; its sort is unchecked against measurements", "r²SCAN": -7.05, "RPBE": -6.9, "PBEsol": -6.66}, {"member": "bare Ta(110)", "note": "1s of F, bonded to 3 Ta of the surface; counted from free SF6's F bonded to S; its sort is unchecked against measurements", "r²SCAN": -4.5, "RPBE": -4.49, "PBEsol": -4.36}, {"member": "bare W(110)", "note": "1s of F, bonded to 3 W of the surface; counted from free SF6's F bonded to S; its sort is unchecked against measurements", "r²SCAN": -5.33, "RPBE": -5.29, "PBEsol": -5.15}, {"member": "bare Ir(111)", "note": "1s of F, bonded to Ir of the surface; counted from free SF6's F bonded to S; its sort is unchecked against measurements", "r²SCAN": -7.36, "RPBE": -7.2, "PBEsol": -7.01}], "agreement": {"margin": 0.1, "all methods": {"on_each_member's_sign": {"agree": 9, "disagree": 0}, "on_each_pair's_order": {"agree": 33, "disagree": 0, "too_close_to_tell": 3}}, "RPBE against r²SCAN": {"on_each_member's_sign": {"agree": 9, "disagree": 0}, "on_each_pair's_order": {"agree": 34, "disagree": 0, "too_close_to_tell": 2}, "mean_difference": 0.0744, "mean_absolute_difference_as_percent_of_the_mean_size": 1.3, "mean_absolute_difference_in_changes_between_members_as_percent_of_their_mean_size": 7.4}, "PBEsol against r²SCAN": {"on_each_member's_sign": {"agree": 9, "disagree": 0}, "on_each_pair's_order": {"agree": 33, "disagree": 0, "too_close_to_tell": 3}, "mean_difference": 0.256, "mean_absolute_difference_as_percent_of_the_mean_size": 4.1, "mean_absolute_difference_in_changes_between_members_as_percent_of_their_mean_size": 9.2}}}, {"quantity": "S 2p3/2 binding energy from the Fermi level, in eV", "methods_and_checks": ["Plane-wave PAW DFT in VASP 6.6.1, as the difference of total energies with and without a core hole, corrected on a surface for the hole's periodic images. Each functional takes the same structure, which r²SCAN+rVV10 in our DFT code relaxed, mostly from a learned potential's proposal. Each element's binding energies are tied to one measured line, so the functionals' agreement on their size shows little, and it's their changes between members that test them. The runs have a frozen core, and on our test molecules r²SCAN's 2p shifts of Al, Si, P and S were on average 6 to 7% larger than all-electron PySCF's, by up to 0.6 eV, and some metals' were off by as large a share or more. A small shift whose initial- and final-state parts nearly cancel can be off by a larger one. A member with unlike atoms of an element gives the sort that its note names. Unless the quantity names an element, that atom can be of another element from one member to the next, as the one that binds comes first. Outside metals each face has its own zero, its vacuum level, so a change of binding energy between faces includes that of their potentials, and spectra wouldn't show it as it stands. Members can differ in their site and coverage, and their own records have the known errors."], "members": [{"member": "bare Al(111)", "note": "2p3/2 of S in F3S (which has no bond to the surface), bonded to 3 F; its own record has a doubt; its sort is unchecked against measurements", "r²SCAN": 166.5, "RPBE": 166.38, "PBEsol": 166.42}, {"member": "bare Co(0001)", "note": "2p3/2 of S in F4S, bonded to 4 F; its sort is unchecked against measurements", "r²SCAN": 168.06, "RPBE": 167.95, "PBEsol": 167.99}, {"member": "bare Cu(111)", "note": "2p3/2 of S in F3S (which has no bond to the surface), bonded to 3 F; its own record has a doubt; its sort is unchecked against measurements", "r²SCAN": 168.76, "RPBE": 168.43, "PBEsol": 168.39}, {"member": "bare Mo(110)", "note": "2p3/2 of S, bonded to 4 Mo of the surface; its sort is unchecked against measurements", "r²SCAN": 161.53, "RPBE": 161.63, "PBEsol": 161.74}, {"member": "bare Ru(0001)", "note": "2p3/2 of S in F3S, bonded to 3 F, and to Ru of the surface; its sort is unchecked against measurements", "r²SCAN": 167.18, "RPBE": 167.0, "PBEsol": 166.99}, {"member": "bare Rh(111)", "note": "2p3/2 of S in F3S, bonded to 3 F, and to Rh of the surface; its sort is unchecked against measurements", "r²SCAN": 167.62, "RPBE": 167.4, "PBEsol": 167.35}, {"member": "bare Ta(110)", "note": "2p3/2 of S in FS, bonded to F, and to 4 Ta of the surface; its sort is unchecked against measurements", "r²SCAN": 163.18, "RPBE": 163.2, "PBEsol": 163.27}, {"member": "bare W(110)", "note": "2p3/2 of S in FS, bonded to F, and to 3 W of the surface; its sort is unchecked against measurements", "r²SCAN": 162.71, "RPBE": 162.75, "PBEsol": 162.82}, {"member": "bare Ir(111)", "note": "2p3/2 of S in F3S, bonded to 3 F, and to Ir of the surface; its sort is unchecked against measurements", "r²SCAN": 168.11, "RPBE": 167.86, "PBEsol": 167.83}], "agreement": {"margin": 0.1, "all methods": {"on_each_member's_sign": {"agree": 9, "disagree": 0}, "on_each_pair's_order": {"agree": 35, "disagree": 0, "too_close_to_tell": 1}}, "RPBE against r²SCAN": {"on_each_member's_sign": {"agree": 9, "disagree": 0}, "on_each_pair's_order": {"agree": 35, "disagree": 0, "too_close_to_tell": 1}, "mean_difference": -0.117, "mean_absolute_difference_as_percent_of_the_mean_size": 0.1, "mean_absolute_difference_in_changes_between_members_as_percent_of_their_mean_size": 5.6}, "PBEsol against r²SCAN": {"on_each_member's_sign": {"agree": 9, "disagree": 0}, "on_each_pair's_order": {"agree": 35, "disagree": 0, "too_close_to_tell": 1}, "mean_difference": -0.0944, "mean_absolute_difference_as_percent_of_the_mean_size": 0.1, "mean_absolute_difference_in_changes_between_members_as_percent_of_their_mean_size": 7.7}}}, {"quantity": "shift from free SF6's S bonded to 6 F, in eV", "methods_and_checks": ["Plane-wave PAW DFT in VASP 6.6.1, as the difference of total energies with and without a core hole, corrected on a surface for the hole's periodic images. Each functional takes the same structure, which r²SCAN+rVV10 in our DFT code relaxed, mostly from a learned potential's proposal. Each element's binding energies are tied to one measured line, so the functionals' agreement on their size shows little, and it's their changes between members that test them. The runs have a frozen core, and on our test molecules r²SCAN's 2p shifts of Al, Si, P and S were on average 6 to 7% larger than all-electron PySCF's, by up to 0.6 eV, and some metals' were off by as large a share or more. A small shift whose initial- and final-state parts nearly cancel can be off by a larger one. A member with unlike atoms of an element gives the sort that its note names. Unless the quantity names an element, that atom can be of another element from one member to the next, as the one that binds comes first. Outside metals each face has its own zero, its vacuum level, so a change of binding energy between faces includes that of their potentials, and spectra wouldn't show it as it stands. Members can differ in their site and coverage, and their own records have the known errors."], "members": [{"member": "bare Al(111)", "note": "2p3/2 of S in F3S (which has no bond to the surface), bonded to 3 F; counted from free SF6's S bonded to 6 F; its own record has a doubt; its sort is unchecked against measurements", "r²SCAN": -9.51, "RPBE": -9.22, "PBEsol": -9.05}, {"member": "bare Co(0001)", "note": "2p3/2 of S in F4S, bonded to 4 F; counted from free SF6's S bonded to 6 F; its sort is unchecked against measurements", "r²SCAN": -7.01, "RPBE": -6.82, "PBEsol": -6.48}, {"member": "bare Cu(111)", "note": "2p3/2 of S in F3S (which has no bond to the surface), bonded to 3 F; counted from free SF6's S bonded to 6 F; its own record has a doubt; its sort is unchecked against measurements", "r²SCAN": -6.48, "RPBE": -6.52, "PBEsol": -6.25}, {"member": "bare Mo(110)", "note": "2p3/2 of S, bonded to 4 Mo of the surface; counted from free SF6's S bonded to 6 F; its sort is unchecked against measurements", "r²SCAN": -13.93, "RPBE": -13.48, "PBEsol": -13.09}, {"member": "bare Ru(0001)", "note": "2p3/2 of S in F3S, bonded to 3 F, and to Ru of the surface; counted from free SF6's S bonded to 6 F; its sort is unchecked against measurements", "r²SCAN": -7.86, "RPBE": -7.7, "PBEsol": -7.4}, {"member": "bare Rh(111)", "note": "2p3/2 of S in F3S, bonded to 3 F, and to Rh of the surface; counted from free SF6's S bonded to 6 F; its sort is unchecked against measurements", "r²SCAN": -7.33, "RPBE": -7.19, "PBEsol": -6.93}, {"member": "bare Ta(110)", "note": "2p3/2 of S in FS, bonded to F, and to 4 Ta of the surface; counted from free SF6's S bonded to 6 F; its sort is unchecked against measurements", "r²SCAN": -12.02, "RPBE": -11.7, "PBEsol": -11.42}, {"member": "bare W(110)", "note": "2p3/2 of S in FS, bonded to F, and to 3 W of the surface; counted from free SF6's S bonded to 6 F; its sort is unchecked against measurements", "r²SCAN": -12.46, "RPBE": -12.13, "PBEsol": -11.83}, {"member": "bare Ir(111)", "note": "2p3/2 of S in F3S, bonded to 3 F, and to Ir of the surface; counted from free SF6's S bonded to 6 F; its sort is unchecked against measurements", "r²SCAN": -6.41, "RPBE": -6.35, "PBEsol": -6.1}], "agreement": {"margin": 0.1, "all methods": {"on_each_member's_sign": {"agree": 9, "disagree": 0}, "on_each_pair's_order": {"agree": 35, "disagree": 0, "too_close_to_tell": 1}}, "RPBE against r²SCAN": {"on_each_member's_sign": {"agree": 9, "disagree": 0}, "on_each_pair's_order": {"agree": 35, "disagree": 0, "too_close_to_tell": 1}, "mean_difference": 0.211, "mean_absolute_difference_as_percent_of_the_mean_size": 2.4, "mean_absolute_difference_in_changes_between_members_as_percent_of_their_mean_size": 5.4}, "PBEsol against r²SCAN": {"on_each_member's_sign": {"agree": 9, "disagree": 0}, "on_each_pair's_order": {"agree": 35, "disagree": 0, "too_close_to_tell": 1}, "mean_difference": 0.496, "mean_absolute_difference_as_percent_of_the_mean_size": 5.4, "mean_absolute_difference_in_changes_between_members_as_percent_of_their_mean_size": 6.4}}}, {"quantity": "shift from the substrate's own line, of a surface atom that the species has changed, in eV", "methods_and_checks": ["Plane-wave PAW DFT in VASP 6.6.1, as the difference of total energies with and without a core hole, corrected on a surface for the hole's periodic images. Each functional takes the same structure, which r²SCAN+rVV10 in our DFT code relaxed, mostly from a learned potential's proposal. Each element's binding energies are tied to one measured line, so the functionals' agreement on their size shows little, and it's their changes between members that test them. The runs have a frozen core, and on our test molecules r²SCAN's 2p shifts of Al, Si, P and S were on average 6 to 7% larger than all-electron PySCF's, by up to 0.6 eV, and some metals' were off by as large a share or more. A small shift whose initial- and final-state parts nearly cancel can be off by a larger one. A member with unlike atoms of an element gives the sort that its note names. Unless the quantity names an element, that atom can be of another element from one member to the next, as the one that binds comes first. Outside metals each face has its own zero, its vacuum level, so a change of binding energy between faces includes that of their potentials, and spectra wouldn't show it as it stands. Members can differ in their site and coverage, and their own records have the known errors."], "members": [{"member": "bare Al(111)", "note": "2p3/2 of surface Al bonded to 6 Al, and to F of the species; its sort is unchecked against measurements", "r²SCAN": 0.25, "RPBE": 0.28, "PBEsol": 0.27}, {"member": "bare Co(0001)", "note": "2p3/2 of surface Co bonded to 9 Co, and to F of the species; its own record has a doubt; its sort is unchecked against measurements", "r²SCAN": -0.12, "RPBE": -0.2, "PBEsol": -0.21}, {"member": "bare Cu(111)", "note": "2p3/2 of surface Cu bonded to 9 Cu, and to F of the species; its sort is unchecked against measurements", "r²SCAN": -0.39, "RPBE": -0.4, "PBEsol": -0.4}, {"member": "bare Mo(110)", "note": "3d5/2 of surface Mo bonded to 10 Mo, and to 2 F of the species; its sort is unchecked against measurements", "r²SCAN": 0.09, "RPBE": 0.07, "PBEsol": 0.08}, {"member": "bare Ru(0001)", "note": "3d5/2 of surface Ru bonded to 9 Ru, and to S of the species; its sort is unchecked against measurements", "r²SCAN": 0.04, "RPBE": 0.01, "PBEsol": -0.01}, {"member": "bare Rh(111)", "note": "3d5/2 of surface Rh bonded to 9 Rh, and to F of the species; its sort is unchecked against measurements", "r²SCAN": -0.37, "RPBE": -0.38, "PBEsol": -0.36}, {"member": "bare Ta(110)", "note": "4f7/2 of surface Ta bonded to 10 Ta, and to 2 F of the species; its sort is unchecked against measurements", "r²SCAN": 0.81, "RPBE": 0.77, "PBEsol": 0.78}, {"member": "bare W(110)", "note": "4f7/2 of surface W bonded to 10 W, and to F of the species; the mean of 5 at -0.04 and 2 at 0.40 in r²SCAN; its sort is unchecked against measurements", "r²SCAN": 0.09, "RPBE": 0.07, "PBEsol": 0.08}, {"member": "bare Ir(111)", "note": "4f7/2 of surface Ir bonded to 9 Ir, and to F of the species; its sort is unchecked against measurements", "r²SCAN": 0.07, "RPBE": 0.07, "PBEsol": 0.08}], "agreement": {"margin": 0.1, "all methods": {"on_each_member's_sign": {"agree": 5, "disagree": 0, "too_close_to_tell": 4}, "on_each_pair's_order": {"agree": 29, "disagree": 0, "too_close_to_tell": 7}}, "RPBE against r²SCAN": {"on_each_member's_sign": {"agree": 5, "disagree": 0, "too_close_to_tell": 4}, "on_each_pair's_order": {"agree": 29, "disagree": 0, "too_close_to_tell": 7}, "mean_difference": -0.02, "mean_absolute_difference_as_percent_of_the_mean_size": 10.8, "mean_absolute_difference_in_changes_between_members_as_percent_of_their_mean_size": 8.6}, "PBEsol against r²SCAN": {"on_each_member's_sign": {"agree": 5, "disagree": 0, "too_close_to_tell": 4}, "on_each_pair's_order": {"agree": 29, "disagree": 0, "too_close_to_tell": 7}, "mean_difference": -0.0178, "mean_absolute_difference_as_percent_of_the_mean_size": 10.8, "mean_absolute_difference_in_changes_between_members_as_percent_of_their_mean_size": 9.8}}}]}